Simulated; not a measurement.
{"formula": "Ba2PdPH", "space_group": "P2_1/m", "property": "relaxed structure and formation energy", "method": {"name": "r²SCAN+rVV10", "program": "dft"}, "notes": ["A learned potential took the relaxation's first steps, and DFT finished it. No distortion of lower symmetry was looked for, except any that an order of spins or orbitals brings, so the crystal may be unstable against one.", "The hull is built from a list of measured and predicted phases of these elements, in the same method. Most of those were relaxed by a learned potential and then loosely by DFT, which in a few left the potential's cell as it was.", "In our tests the cohesive energies of 22 transition metals missed by 0.4 eV per atom on average, and a compound carries its elements' errors in proportion.", "The formation energy leaves out zero-point energy, which matters with so much hydrogen.", "A label such as Ba1 counts that element's sites, in the structure's order.", "Our list of phases has no other structure of this formula, so none was compared."], "caution": "Some of these results are doubtful; see the notes after them.", "values": {"formation_energy_eV_per_atom": -0.921, "energy_above_hull_meV_per_atom": 33, "cohesive_energy_eV_per_atom": 3.88, "band_gap_eV": 0.35, "gap_is_direct": false, "least_direct_gap_eV": 0.68, "density_g_per_cm3": 5.49, "volume_Å3_per_atom": 25.0, "magnetic_order": "none", "dimensions_of_bonding": 3, "is_polar": false, "nearest_neighbours_Å": {"Pd–H": 1.75, "Pd–P": 2.58, "Ba–H": 2.69}, "neighbours": {"Ba1": "2 H at 3.09 Å, 3 Pd (1 at 3.15 and 2 at 3.31 Å) and 4 P (2 at 3.29, 1 at 3.36 and 1 at 3.73 Å) [BaH₂P₄ octahedron, uneven bonds, angles 72 to 104°]", "Ba2": "3 H (1 at 2.69 and 2 at 3.03 Å), 3 Pd (1 at 3.06 and 2 at 3.30 Å) and 3 P (2 at 3.31 and 1 at 3.32 Å) [BaH₃P₃ octahedron, uneven bonds, angles 73 to 107°]", "Pd": "1 H at 1.75 Å and 2 P at 2.58 Å (P–Pd–P 119°) [PdHP₂ trigonal plane]", "P": "2 Pd at 2.58 Å (119° apart) and 7 Ba at 3.29 to 3.73 Å", "H": "1 Pd at 1.75 Å and 5 Ba (1 at 2.69, 2 at 3.03 and 2 at 3.09 Å)"}, "shortest_distances_of_other_pairs_Å": {"Ba–Ba": 3.94}, "lowest_mixture_of_other_formulas": [{"formula": "Ba5P3H", "space_group": "P6_3/mcm", "share_of_atoms": 0.36, "formation_energy_eV_per_atom": -1.187, "structure_is_by_analogy": true}, {"formula": "Ba2PdH4", "space_group": "Pnma", "share_of_atoms": 0.28, "formation_energy_eV_per_atom": -0.646, "structure_is_from": "the Materials Project"}, {"formula": "BaPdP", "space_group": "P2_13", "share_of_atoms": 0.24, "formation_energy_eV_per_atom": -1.114, "structure_is_by_analogy": true}, {"formula": "BaPd2", "space_group": "Fd-3m", "share_of_atoms": 0.12, "formation_energy_eV_per_atom": -0.657, "structure_is_from": "the Materials Project"}], "energy_above_that_mixture_meV_per_atom": 33}, "structure": {"cell": {"a": 6.776, "b": 4.454, "c": 8.716, "beta": 108.14}, "sites": [["Ba", "2e", 0.223, 0.25, 0.4169], ["Ba", "2e", 0.2485, 0.25, 0.9519], ["Pd", "2e", 0.5594, 0.25, 0.7611], ["P", "2e", 0.6444, 0.25, 0.291], ["H", "2e", 0.8305, 0.25, 0.8381]], "relaxed_in": "r²SCAN+rVV10", "before_relaxation": {"source": "a calculated one from the Alexandria database", "space_group": "P2_1/m", "cell": {"a": 6.993, "b": 4.47, "c": 8.809, "beta": 108.09}, "sites": [["Ba", "2e", 0.2301, 0.25, 0.4225], ["Ba", "2e", 0.2471, 0.25, 0.9468], ["Pd", "2e", 0.5708, 0.25, 0.7641], ["P", "2e", 0.6273, 0.25, 0.2864], ["H", "2e", 0.8354, 0.25, 0.8374]]}}, "notes_on_the_results": {"notes": ["With a gap as narrow as this crystal's, r²SCAN+rVV10 can put the wrong valley lowest, as it does in Ge.", "Through its 4 P and 2 H, Ba1 shares a face with 1 Ba, edges with 9 Ba and 3 Pd, and corners with 11 Ba (Ba–P/H–Ba 126 to 164°) and 4 Pd. Through its 3 P and 3 H, Ba2 shares a face with 1 Ba, edges with 9 Ba and 3 Pd, and corners with 9 Ba (Ba–P/H–Ba 126 to 164°) and 3 Pd. Through its 2 P and 1 H, Pd shares edges with 6 Ba, and corners with 7 Ba and 2 Pd (Pd–P–Pd 119°).", "The formation energy is relative to bcc Ba, fcc Pd (ferromagnetic in r²SCAN+rVV10, unlike the real metal; the moments lower that metal by about 10 meV per Pd atom), black P (measured enthalpies usually start from red P or else from white P, which lies higher) and H₂ molecules.", "No moments survive from a start with parallel spins.", "The band gap is indirect, from Γ to a point near k = (0.21, 0, −0.51). The least direct gap lies at a point near k = (0.13, 0, −0.35). Here k is in the reciprocal axes of the conventional cell.", "In r²SCAN+rVV10, a gap as narrow as this crystal's is often half the real one, or less."], "on_the_method": {"known_error": "On compounds with a large volume per atom in our tests, it missed measured formation enthalpies by 0.06 eV per atom and volumes by 1.7% on average. Its competing phases and elements may have used any of our builds. Put on one zero, their energies agreed within 0.13 meV per atom in nine of ten, but about one magnetic run in fifty ended in another state."}}, "run_times": {"relaxation_and_ground_state": ["The learned potential PET-MAD, first guess at the structure, which DFT may not use (10 atoms): 12 s on 4 vCPUs (AMD EPYC).", "r²SCAN+rVV10 single point, 2 runs (10 atoms): 22 s (144 k-points) and 23 s (36 k-points, spin-polarised) on 4 vCPUs (Intel Xeon).", "r²SCAN+rVV10 single point (10 atoms, 192 k-points): 8 s on 16 vCPUs (Intel Xeon).", "r²SCAN+rVV10 relaxation (10 atoms, 80 k-points, 6 steps): 20 s on 16 vCPUs (Intel Xeon).", "r²SCAN+rVV10 single point with band energies, 2 runs (10 atoms, 96 k-points): 8 s (bands at 44 k-points) and 13 s (bands at 165 k-points) on 16 vCPUs (Intel Xeon).", "r²SCAN+rVV10 single point with band energies (10 atoms, 96 k-points, bands at 20 k-points): 21 s on 4 vCPUs (Intel Xeon).", "Together these used 18 vCPU-minutes."]}}